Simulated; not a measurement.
{"formula": "ZrW2O8", "space_group": "P2_13", "property": "point defect", "of": {"defect": "W on Zr's site"}, "method": {"name": "HSE06 supercell at one k-point, with the atoms held where r²SCAN left them after a search in PBEsol, and corrected for its size", "program": "VASP 6.6.1, with our DFT code for the band gap and the permittivities, and pydefect 0.10.1 for the correction"}, "notes": ["Where W has a partly filled d or f shell, its levels are less sure, since its structures and spins come from semilocal functionals, and a hybrid too can misplace such a shell.", "Each charge's spin was chosen at a k-point that splits degenerate levels, and in PBEsol unless another came close there, so a higher one may be the true one. Only the nearest neighbours are listed, so longer bonds may be left out.", "In such a compound of W, HSE06's gap may be too wide as well as too narrow, and the levels' depths err with it.", "The remaining notes are on the crystal's structure and ground state.", "In a wide-gap oxide of Ti, V, Nb, Ta, Mo or W, the gap in r²SCAN is typically 0 to 15% below the measured edge of absorption, by our tests."], "caution": "The crystal's structure or ground state is in some doubt; see the notes after the results.", "structure": {"cell": {"a": 9.21}, "sites": [["Zr", "4a", 0.2516, 0.2516, 0.2516], ["W", "4a", 0.5914, 0.5914, 0.5914], ["W", "4a", 0.8497, 0.8497, 0.8497], ["O", "4a", 0.484, 0.484, 0.484], ["O", "4a", 0.7409, 0.7409, 0.7409], ["O", "12b", 0.036, 0.8064, 0.8166], ["O", "12b", 0.0442, 0.3036, 0.188]], "relaxed_in": "r²SCAN", "starting_structure": "a measured one from the Crystallography Open Database"}, "values": {"host_band_gap_eV": 5.18, "stable_charges": [2, 1, 0, -1], "transition_levels": [{"charges": "+2/+1", "above_valence_band_eV": 2.85, "below_conduction_band_eV": 2.33}, {"charges": "+1/0", "above_valence_band_eV": 3.48, "below_conduction_band_eV": 1.7}, {"charges": "0/-1", "above_valence_band_eV": 4.2, "below_conduction_band_eV": 0.98}]}, "ground_state": {"method": "r²SCAN", "program": "our DFT code", "energy_above_hull_meV_per_atom": 47, "magnetic_order": "none"}, "notes_on_the_results": {"notes": ["Charges from +2 to −4 were calculated, in a supercell of 88 atoms whose images lie 13.0 Å apart. There, at one mean-value k-point, away from Γ, VASP relaxed 29 defect structures with PBEsol, and then, with r²SCAN, the best at each charge that the defect held. A relaxation stops, often at its first step in the second functional, once it is predicted to gain under 4 meV more in the first or 8 meV in the second, and that gain is counted. One that runs out of steps may have up to 50 meV left. The size correction (after Kumagai and Oba) uses a static permittivity of 11.5.", "VASP then ran HSE06 on five of the defect's structures and on the perfect cell, with the atoms held. Those are the states that were stable in r²SCAN or might become so, with any other spin that lay lowest in PBEsol but that neither of the two could hold, and the hybrid hasn't tested any other charge. The valence-band top is the perfect cell's highest level, moved by r²SCAN's step from its k-point to the true top, and the gap of 5.2 eV is HSE06's by our DFT code. These values leave out spin–orbit coupling, which narrows the ground state's gap by 0.04 eV.", "As the Fermi level rises through the gap, the defect's charge goes from +2 to +1, then 0, then −1. (+2/+1) lies 2.85 eV above the valence-band top and 2.33 eV below the conduction-band bottom. (+1/0) lies 3.48 eV above the valence-band top and 1.70 eV below the conduction-band bottom. (0/−1) lies 4.20 eV above the valence-band top and 0.98 eV below the conduction-band bottom.", "Counting from the valence-band top, the study from r²SCAN's energies, in the same gap, has (+2/+1) at 3.00 eV; (+1/0) at 3.58 eV; (0/−1) at 4.17 eV.", "At a charge of +2, it has 6 O at 1.85 to 1.97 Å, where Zr had 6 O at 2.05 to 2.11 Å. At a charge of +1, with one unpaired electron and 77% of the atoms' spin on one W, it has 6 O at 1.90 to 1.99 Å, where Zr had 6 O at 2.05 to 2.11 Å. At a charge of 0, with two unpaired electrons and 74% of the atoms' spin on one W, it has 6 O at 1.95 to 2.02 Å, where Zr had 6 O at 2.05 to 2.11 Å. At a charge of −1, with three unpaired electrons and 67% of the atoms' spin on one W, it has 6 O at 2.01 to 2.04 Å, where Zr had 6 O at 2.05 to 2.11 Å.", "In HSE06 some of the charge is in a band at a charge of −2, so that state is left out.", "The remaining notes are on the crystal's structure and ground state.", "Another structure of this formula, one built by analogy with a form of ZrMo₂O₈, in space group C2/m, lies 5 meV per atom below the crystal."], "on_the_method": {"known_error": "This sort of defect wasn't checked systematically, but donors' levels deeper than 0.1 eV were 0.3 eV from measured ones on average, and anion vacancies' 0.5 eV."}}, "run_times": {"this_property": ["Our DFT code, HSE06 single point with band energies (44 atoms, 2×2×2 k-mesh, bands at 1 k-point): 3.4 min on 16 vCPUs (AMD EPYC).", "Our DFT code, r²SCAN single point with band energies (44 atoms, 32 k-points, bands at 4 k-points): 14 s on 16 vCPUs (AMD EPYC).", "Our DFT code, r²SCAN DFPT Γ-point phonons, permittivity and Born charges with their ground state (44 atoms, 3×3×3 k-mesh, further k-points of its own for the field's response): 4.0 min on 16 vCPUs (AMD EPYC).", "pydefect, finite-size charge corrections, 35 runs: 2 to 3 s each on 4 vCPUs, summing to 77 s.", "Its runs, timed or not, include those on the perfect crystal, and the semilocal search for the defect's structures."]}}